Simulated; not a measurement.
{"formula": "K4VF6", "space_group": "R-3c", "property": "altermagnetism and spin splitting", "method": {"name": "r²SCAN+U (U = 1 eV on V)", "program": "dft", "known_error": "Its classing of a given order agreed with a second analysis for all 137 antiferromagnets in our tests, and r²SCAN overstated the largest splitting by 40% in the one metal that we set against photoemission (Yang et al., arXiv:2405.12575)."}, "notes": ["These values belong to the calculated collinear order, which may well not be the real one, and another order would have others.", "The splittings leave out spin–orbit coupling, and are between each band and the same band of the other spin at its k-point. A mean splitting is over a mesh of 251 k-points that is skewed to keep off the planes where symmetry allows no splitting. Bands are paired in order of energy, which understates a splitting where they cross.", "The remaining notes are on the crystal's structure and ground state.", "In our tests on five chlorides and bromides, the gap in r²SCAN with a U was up to 1.5 eV too narrow. We have tested no fluoride, whose gap may be several eV too narrow.", "r²SCAN+U can choose the wrong magnetic order, or give one to a crystal that really has none."], "caution": "The crystal's structure or ground state is in some doubt; see the notes after the results.", "values": {"is_altermagnet": true, "largest_spin_moment_within_a_sphere_μB": 2.27, "wave_type": "g", "mean_splitting_in_the_top_1_eV_of_filled_states_eV": 0.0, "mean_splitting_in_the_bottom_1_eV_of_empty_states_eV": 0.002, "largest_splitting_in_those_filled_states_eV": 0.001, "is_clearly_below_other_sorts_of_order": false, "best_other_order_less_best_altermagnet_meV_per_magnetic_atom": null}, "structure": {"cell": {"a": 10.059, "c": 12.583}, "sites": [["K", "6a", 0, 0, 0.25], ["K", "18e", 0.3649, 0, 0.25], ["V", "6b", 0, 0, 0], ["F", "36f", 0.0243, 0.1804, 0.4032]], "relaxed_in": "r²SCAN+U (U = 1 eV on V)", "starting_structure": "a calculated one from the Alexandria database"}, "ground_state": {"method": "r²SCAN+U", "program": "dft", "energy_above_hull_meV_per_atom": 6, "magnetic_order": "antiferromagnetic", "kind_of_order_is_decided_in_this_method": false}, "notes_on_the_results": {"notes": ["In the calculated order, spins are opposed in all of the V–V pairs at 6.17 Å and in all at 6.29 Å. The real crystal's pattern can be another.", "It is an altermagnet, of g-wave type. No translation or inversion takes one spin's atoms to the other's, but a twofold rotation does. So the two spins' bands are split, with a sign that changes across four surfaces through Γ. Of the orders that were searched, the best that isn't an altermagnet came out no higher than it. That compares the best order of each sort on the structure and k-points of the search's rougher runs, and so leaves out what each gains by relaxing. An order that alternates from cell to cell is no altermagnet. For each of the 3 distinct ways to double the cell, the one that is most like this order was also run, with no atom moved from this order's own relaxed structure. The lowest of those, which alternates across the (001) planes, lies within 0.5 meV per V of it, which is too close to rank.", "The remaining notes are on the crystal's structure and ground state.", "The magnetic order is undecided, since the lowest states are too close to rank with confidence.", "The gap depends on the order: in r²SCAN+U and on the same k-points, another state, with a net moment of 3.0 μB per formula unit, has a gap that is 0.07 eV narrower."]}, "run_times": {"this_property": ["r²SCAN+U single point with band energies (22 atoms, 108 k-points, bands at 125 k-points, spin-polarised): 63 s on 16 vCPUs (Intel Xeon).", "r²SCAN+U single point, 4 runs (spin-polarised): from 12 s (22 atoms, 4×4×4 k-mesh) to 51 s (44 atoms, 32 k-points) on 16 vCPUs (Intel Xeon), summing to 2.4 min.", "Together these used 56 vCPU-minutes."]}}